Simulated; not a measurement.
{"formula": "ZrSnTe", "space_group": "P4/nmm", "property": "surface energy and work function", "of": {"face": "(1 0 0)", "termination": "half a plane of ZrSnTe, with ZrSnTe at 2.05 Å beneath it as cut"}, "method": {"name": "r²SCAN on a slab", "program": "dft", "known_error": "In our r²SCAN tests, work functions were 0.2 eV too low on average and up to 0.7 (37 faces of 16 crystals), and five elements' mean surface energies within 21% of measurement; compounds' are untested."}, "notes": ["The surface stress is rough: in our test on one face of a metal, it went from 0.8 to 1.9 N/m with the mesh and the thickness.", "The cut leaves half of one plane on each side, and a face that ends in a whole plane can have very different values.", "The cut breaks 11.1 Zr–Te (3.07 Å), 5.6 Sn–Sn (2.90 Å) and 5.6 Zr–Sn (3.09 Å) bonds per nm², for the two new faces together.", "The slab is bare and stoichiometric. A learned potential (PET-OMat) chose its cut and starting positions, from which r²SCAN relaxed it. A reconstruction may have been missed, and no other thickness was tried.", "The values leave out spin–orbit coupling."], "values": {"surface_energy_J_per_m2": 0.91, "work_function_eV": 4.49, "tensile_surface_stress_averaged_over_directions_N_per_m": 1.2, "outer_atoms_move_out_from_slab_middle_A": {"Zr": -0.57, "Sn": 0.09, "Te": -0.01}}, "structure": {"origin_choice": 2, "cell": {"a": 4.095, "c": 8.785}, "sites": [["Zr", "2c", 0.25, 0.25, 0.2635], ["Sn", "2a", 0.75, 0.25, 0], ["Te", "2c", 0.25, 0.25, 0.6198]], "relaxed_in": "r²SCAN", "starting_structure": "a calculated one from the Materials Project", "slab": {"atoms": 48, "thickness_A": 16.4, "surface_cell": {"a": 4.09, "b": 17.57, "gamma": 90.0}}}, "ground_state": {"method": "r²SCAN", "program": "dft", "energy_above_hull_meV_per_atom": 0, "magnetic_order": "none"}, "notes_on_the_results": {"notes": ["Another cut of this face gives 0.9 J/m²."]}, "run_times": {"this_property": ["The learned potential PET-OMat, first guess at the structure, which DFT may not use (6 atoms): 7 s on 4 vCPUs (Intel Xeon).", "The learned potential PET-OMat, screening and relaxations of candidate slabs, 3 runs (at most 112 atoms): from 26 s (1 face) to 1.8 min (12 faces) on 16 vCPUs (AMD EPYC), summing to 2.8 min.", "r²SCAN relaxation in a fixed cell, 4 runs (cell with vacuum): from 10 s (12 atoms, 81 k-points, 4 steps) to 3.0 min (48 atoms, 27 k-points, 6 steps) on 16 vCPUs (AMD EPYC), summing to 4.5 min.", "r²SCAN single point, 4 runs: from 22 s (6 atoms, 1,568 k-points) to 48 s (6 atoms, 1,512 k-points) on 4 vCPUs (AMD EPYC), summing to 2.3 min.", "r²SCAN single point, 4 runs: from 21 s (12 atoms, 896 k-points) to 3.6 min (48 atoms, 56 k-points, cell with vacuum) on 16 vCPUs (AMD EPYC), summing to 5.2 min.", "Together these used 3.5 vCPU-hours.", "These runs were for 4 cuts of its faces together."]}}